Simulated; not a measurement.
{"material": "Pm-3m LuPd(100) on P4/nmm ZrS(001)", "family": "joints between two conductors", "design": {"substrate": "ZrS", "film": "LuPd", "fit": 1}, "method": "One abrupt interface between two stoichiometric slabs in vacuum, at 0 K, with the film strained to the substrate. Indices are on the axes of each space group's standard setting. Each crystal was relaxed beforehand in r²SCAN+rVV10 in VASP. The learned potential PET-MAD ranked its faces and endings, and with D3 chose the arrangement, and but for magnetic metals and some other magnets set the film's thinning and inner displacements and each slab's far face, which DFT holds as they are. r²SCAN+rVV10 in our DFT code (PAW, 480 eV, dipole correction) relaxed up to 6 Å on each side of the interface, and the same atoms of each slab alone, for up to three pairs of endings. The values are those of the pair with the highest work of separation less the cost of its two cuts, which is the potential's less what the bare slabs gain in DFT.", "check_against_measurements": {"summary": "The works were compared with published values for 30 pairs. The 6 pairs of solid elements, whose values rest on estimated surface energies, were 0.27 J/m² off (root mean square), but the 24 of a metal on a carbide, nitride or boride, mostly measured as liquid drops and then raised by 28% (the median by which the solid metals' calculated surface energies exceed their liquids' measured surface tensions), were 1.3 J/m² too high on average, and their differences hardly beat predicting none (1.15 against 1.26 J/m²). The work functions of 41 faces, nearly all of elements, were 0.31 eV off, and 0.11 eV too low on average. Works between other compounds, and the distance, are unchecked. About a fifth of the library was added after this comparison: most of its magnets, ordered alloys and semimetals, every crystal of over 24 atoms, and those with Pr, Nd or a noble gas.", "properties": {"work of separation": {"bar": "missed, with an error in a change of 1.18 J/m², against a bar of 0.45 and 1.44 for predicting no change", "least_change_taken_as_resolved": "1.45 J/m²"}, "contact potential": {"bar": "missed, with an error in a change of 0.41 eV, against a bar of 0.30 and 0.82 for predicting no change", "least_change_taken_as_resolved": "0.45 eV"}}}, "known_limit": "Where our DFT code holds a lanthanide's 4f shell in the core, it uses pslibrary's PAW files with an added f projector. That projector was set by agreement with VASP, so a repeat in VASP isn't wholly independent.", "warnings": ["The 4f electrons of Lu are held in the core, as for a trivalent atom, by pslibrary's PAW files with an added f projector that was set by agreement with VASP.", "Nothing tests how far the two crystals would react in time, or whether this interface could be grown. Other faces, endings or oxygen contents can give very different values."], "substrate": {"formula": "ZrS", "space_group": "P4/nmm", "lattice_lengths_A": [3.592, 3.592, 5.526], "face": "(001)", "cells_in_the_ending": 1, "outer_planes_before_relaxing": "S, Zr at 0.6 Å, Zr at 2.7 Å", "on_the_relaxed_bare_face": "each element's outermost atom lies at a depth of 0.0 Å for S and 0.7 Å for Zr", "bare_work_function_eV": 3.38}, "film": {"formula": "LuPd", "space_group": "Pm-3m", "lattice_lengths_A": [3.395, 3.395, 3.395], "face": "(100)", "cells_in_the_ending": 1, "outer_planes_before_relaxing": "Lu, Pd at 1.7 Å", "on_the_relaxed_bare_face": "each element's outermost atom lies at a depth of 0.0 Å for Lu and 1.5 Å for Pd", "note": "The lattice lengths are the unstrained crystal's, and the bare levels the strained film's.", "bare_work_function_eV": 3.7}, "fit": "9 cells of LuPd(100) on 8 of ZrS(001), with [001] along [110], in 103.2 Å² and 168 atoms; the film is strained by −0.3% and −0.3% in the plane and +0.4% along its normal", "values": {"work_of_separation_J_per_m2": 1.66, "shortest_distance_across_A": 2.59, "contact_potential_eV": 0.32}, "standard_errors": {}, "definitions": {"work_of_separation_J_per_m2": "The energy to part the interface into two relaxed slabs, with the film still strained.", "shortest_distance_across_A": "The shortest distance between an atom of the substrate and one of the film.", "contact_potential_eV": "The film's work function less the substrate's, on the bare faces that join."}, "search": ["the learned potential PET-MAD, with D3's dispersion, relaxed 32 placings of 2 pairs of endings, and has a work of separation of 1.92 J/m² for this one", "ZrS ends, before relaxing and in one cell of its face, in S, Zr at 0.6 Å, Zr at 2.7 Å", "LuPd ends, before relaxing and in one cell of its face, in Lu, Pd at 1.7 Å"], "other_endings": ["in the same DFT with LuPd ending in Pd, Lu at 1.7 Å, which ranks 0.39 J/m² behind: contact potential +1.17 eV and work of separation 1.29 J/m², with a bare work function of 4.55 eV for LuPd and Pd–S nearest across (its joined cell's furthest atom, of Pd, moved 0.41 Å)"], "bonding": "shortest distance across 2.59 Å (Lu–S, the film's atom first); contacts within 1.17 times their covalent radii and 0.7 Å of both atoms' shortest: Lu–S 15.5 per nm² at 2.59–3.08 Å, Lu–Zr 7.8 per nm² at 3.22–3.42 Å", "structure": {"cell_A": [[7.184, 7.184, 0.0], [-7.184, 7.184, 0.0], [0.0, 0.0, 43.2]], "symbols": "S Zr Zr S S Zr Zr S S Zr Zr S S Zr Zr S S Zr Zr S S Zr Zr S S Zr Zr S S Zr Zr S S Zr Zr S S Zr Zr S S Zr Zr S S Zr Zr S S Zr Zr S S Zr Zr S S Zr Zr S S Zr Zr S S Zr Zr S S Zr Zr S S Zr Zr S S Zr Zr S S Zr Zr S S Zr Zr S S Zr Zr S S Zr Zr S Pd Lu Pd Lu Pd Lu Pd Lu Pd Lu Pd Lu Pd Lu Pd Lu Pd Lu Pd Lu Pd Lu Pd Lu Pd Lu Pd Lu Pd Lu Pd Lu Pd Lu Pd Lu Pd Lu Pd Lu Pd Lu Pd Lu Pd Lu Pd Lu Pd Lu Pd Lu Pd Lu Pd Lu Pd Lu Pd Lu Pd Lu Pd Lu Pd Lu Pd Lu Pd Lu Pd Lu", "substrate_atoms": 96, "positions_from_the_learned_potential_A": [[-1.8, 3.58, 7.29], [-3.6, 5.38, 8.01], [-1.8, 3.58, 9.96], [-3.59, 5.38, 10.67], [-1.8, 3.59, 12.99], [-3.59, 5.39, 13.61], [-1.8, 3.59, 15.68], [-3.59, 5.39, 16.3], [-1.77, 3.6, 18.63], [-3.57, 5.39, 19.27], [-1.79, 3.6, 21.35], [-3.6, 5.37, 22.0], [-1.8, 7.17, 7.29], [-3.6, 8.97, 8.01], [-1.8, 7.17, 9.96], [-3.59, 8.97, 10.67], [-1.8, 7.18, 12.99], [-3.59, 8.98, 13.61], [-1.8, 7.18, 15.68], [-3.59, 8.98, 16.3], [-1.8, 7.16, 18.58], [-3.61, 8.99, 19.27], [-1.8, 7.21, 21.22], [-3.57, 9.02, 22.0], [-5.39, 7.17, 7.29], [-0.01, 1.79, 8.01], [-5.39, 7.17, 9.96], [0.0, 1.79, 10.67], [-5.39, 7.18, 12.99], [0.0, 1.8, 13.61], [-5.39, 7.18, 15.68], [0.0, 1.8, 16.3], [-5.38, 7.21, 18.58], [0.0, 1.81, 19.37], [-5.37, 7.17, 21.22], [0.0, 1.76, 22.17], [1.79, 3.58, 7.29], [-0.01, 5.38, 8.01], [1.8, 3.58, 9.96], [0.0, 5.38, 10.67], [1.8, 3.59, 12.99], [0.0, 5.39, 13.61], [1.8, 3.59, 15.68], [0.0, 5.39, 16.3], [1.78, 3.6, 18.63], [0.0, 5.38, 19.37], [1.8, 3.6, 21.36], [0.0, 5.43, 22.17], [1.79, 7.17, 7.29], [-0.01, 8.97, 8.01], [1.8, 7.17, 9.96], [0.0, 8.97, 10.67], [1.8, 7.18, 12.99], [-0.0, 8.98, 13.61], [1.8, 7.18, 15.68], [-0.0, 8.98, 16.3], [1.8, 7.17, 18.58], [-0.0, 8.98, 19.07], [1.81, 7.21, 21.22], [0.01, 8.96, 21.63], [1.79, 10.77, 7.29], [-0.01, 12.56, 8.01], [1.8, 10.77, 9.96], [0.0, 12.56, 10.67], [1.8, 10.78, 12.99], [0.0, 12.57, 13.61], [1.8, 10.78, 15.68], [0.0, 12.57, 16.3], [1.84, 10.78, 18.54], [0.0, 12.57, 19.07], [1.75, 10.78, 21.17], [0.0, 12.61, 21.63], [-1.8, 10.77, 7.29], [3.59, 5.38, 8.01], [-1.8, 10.77, 9.96], [3.59, 5.38, 10.67], [-1.8, 10.78, 12.99], [3.59, 5.39, 13.61], [-1.8, 10.78, 15.68], [3.59, 5.39, 16.3], [-1.84, 10.78, 18.54], [3.58, 5.39, 19.27], [-1.74, 10.78, 21.16], [3.61, 5.36, 22.0], [5.38, 7.17, 7.29], [3.59, 8.97, 8.01], [5.39, 7.17, 9.96], [3.59, 8.97, 10.67], [5.39, 7.18, 12.99], [3.59, 8.98, 13.61], [5.39, 7.18, 15.68], [3.59, 8.98, 16.3], [5.39, 7.21, 18.59], [3.61, 8.99, 19.27], [5.38, 7.17, 21.22], [3.58, 9.02, 22.01], [2.4, 8.38, 35.91], [0.01, 8.38, 34.47], [2.4, 8.38, 32.7], [0.01, 8.38, 31.01], [2.4, 8.38, 29.31], [0.01, 8.41, 27.62], [2.46, 8.4, 25.88], [0.02, 8.71, 24.19], [-2.39, 3.59, 35.91], [2.4, 10.78, 34.47], [-2.39, 3.59, 32.7], [2.4, 10.78, 31.01], [-2.39, 3.6, 29.31], [2.41, 10.78, 27.6], [-2.29, 3.6, 25.98], [2.8, 10.78, 24.21], [0.0, 5.99, 35.91], [-2.39, 5.99, 34.47], [0.01, 5.99, 32.7], [-2.39, 5.99, 31.01], [0.01, 5.99, 29.31], [-2.39, 6.0, 27.63], [0.02, 6.02, 26.02], [-2.18, 6.06, 24.26], [4.79, 5.99, 35.91], [2.4, 5.99, 34.47], [4.8, 5.99, 32.7], [2.4, 5.99, 31.01], [4.8, 5.99, 29.31], [2.41, 6.01, 27.63], [4.77, 5.97, 25.86], [2.21, 6.05, 24.26], [0.0, 1.2, 35.91], [4.8, 8.38, 34.47], [0.01, 1.2, 32.7], [4.8, 8.38, 31.01], [0.01, 1.2, 29.31], [4.79, 8.37, 27.64], [0.01, 1.17, 26.02], [5.01, 8.32, 24.27], [2.4, 3.59, 35.91], [0.01, 3.59, 34.47], [2.4, 3.59, 32.7], [0.01, 3.6, 31.01], [2.4, 3.6, 29.31], [0.01, 3.6, 27.68], [2.3, 3.6, 25.96], [0.01, 3.6, 24.3], [0.0, 10.78, 35.91], [-2.39, 10.78, 34.47], [0.01, 10.78, 32.7], [-2.39, 10.78, 31.01], [0.01, 10.78, 29.31], [-2.41, 10.78, 27.61], [-0.03, 10.78, 25.99], [-2.76, 10.78, 24.22], [-4.78, 5.99, 35.91], [0.01, 13.17, 34.47], [-4.78, 5.99, 32.7], [0.01, 13.17, 31.01], [-4.78, 5.99, 29.31], [0.01, 13.16, 27.61], [-4.73, 5.97, 25.88], [0.02, 12.85, 24.18], [-2.39, 8.38, 35.91], [-4.78, 8.38, 34.47], [-2.39, 8.38, 32.7], [-4.78, 8.38, 31.01], [-2.39, 8.38, 29.31], [-4.77, 8.37, 27.63], [-2.42, 8.41, 25.87], [-4.98, 8.32, 24.26]], "relaxed_positions_A": [[-1.8, 3.58, 7.29], [-3.6, 5.38, 8.01], [-1.8, 3.58, 9.96], [-3.59, 5.38, 10.67], [-1.8, 3.59, 12.99], [-3.59, 5.39, 13.61], [-1.8, 3.59, 15.68], [-3.59, 5.39, 16.3], [-1.77, 3.59, 18.6], [-3.58, 5.39, 19.18], [-1.75, 3.59, 21.34], [-3.61, 5.34, 21.93], [-1.8, 7.17, 7.29], [-3.6, 8.97, 8.01], [-1.8, 7.17, 9.96], [-3.59, 8.97, 10.67], [-1.8, 7.18, 12.99], [-3.59, 8.98, 13.61], [-1.8, 7.18, 15.68], [-3.59, 8.98, 16.3], [-1.79, 7.17, 18.54], [-3.6, 8.98, 19.18], [-1.82, 7.22, 21.21], [-3.57, 9.03, 21.93], [-5.39, 7.17, 7.29], [-0.01, 1.79, 8.01], [-5.39, 7.17, 9.96], [0.0, 1.79, 10.67], [-5.39, 7.18, 12.99], [0.0, 1.8, 13.61], [-5.39, 7.18, 15.68], [0.0, 1.8, 16.3], [-5.39, 7.2, 18.54], [0.0, 1.8, 19.3], [-5.36, 7.15, 21.21], [0.0, 1.72, 22.21], [1.79, 3.58, 7.29], [-0.01, 5.38, 8.01], [1.8, 3.58, 9.96], [0.0, 5.38, 10.67], [1.8, 3.59, 12.99], [0.0, 5.39, 13.61], [1.8, 3.59, 15.68], [0.0, 5.39, 16.3], [1.77, 3.59, 18.6], [0.0, 5.39, 19.3], [1.75, 3.59, 21.34], [0.0, 5.47, 22.21], [1.79, 7.17, 7.29], [-0.01, 8.97, 8.01], [1.8, 7.17, 9.96], [0.0, 8.97, 10.67], [1.8, 7.18, 12.99], [0.0, 8.98, 13.61], [1.8, 7.18, 15.68], [0.0, 8.98, 16.3], [1.8, 7.17, 18.54], [0.0, 8.98, 19.05], [1.83, 7.22, 21.21], [0.0, 9.02, 21.67], [1.79, 10.77, 7.29], [-0.01, 12.56, 8.01], [1.8, 10.77, 9.96], [0.0, 12.56, 10.67], [1.8, 10.78, 12.99], [0.0, 12.57, 13.61], [1.8, 10.78, 15.68], [0.0, 12.57, 16.3], [1.83, 10.78, 18.5], [0.0, 12.57, 19.05], [1.78, 10.78, 21.07], [0.0, 12.54, 21.67], [-1.8, 10.77, 7.29], [3.59, 5.38, 8.01], [-1.8, 10.77, 9.96], [3.59, 5.38, 10.67], [-1.8, 10.78, 12.99], [3.59, 5.39, 13.61], [-1.8, 10.78, 15.68], [3.59, 5.39, 16.3], [-1.83, 10.78, 18.49], [3.58, 5.39, 19.18], [-1.77, 10.78, 21.07], [3.62, 5.34, 21.93], [5.38, 7.17, 7.29], [3.59, 8.97, 8.01], [5.39, 7.17, 9.96], [3.59, 8.97, 10.67], [5.39, 7.18, 12.99], [3.59, 8.98, 13.61], [5.39, 7.18, 15.68], [3.59, 8.98, 16.3], [5.39, 7.2, 18.54], [3.61, 8.98, 19.18], [5.36, 7.16, 21.21], [3.57, 9.03, 21.93], [2.4, 8.38, 35.79], [0.01, 8.38, 34.35], [2.4, 8.38, 32.58], [0.01, 8.39, 30.9], [2.4, 8.39, 29.19], [0.01, 8.42, 27.52], [2.44, 8.38, 25.77], [0.01, 8.43, 24.2], [-2.39, 3.6, 35.79], [2.4, 10.78, 34.35], [-2.39, 3.6, 32.58], [2.4, 10.78, 30.9], [-2.39, 3.6, 29.19], [2.39, 10.78, 27.5], [-2.36, 3.6, 25.91], [2.66, 10.78, 24.17], [0.0, 5.99, 35.79], [-2.39, 5.99, 34.35], [0.01, 5.99, 32.58], [-2.39, 5.99, 30.9], [0.01, 5.99, 29.19], [-2.4, 6.01, 27.54], [0.01, 6.02, 25.96], [-2.27, 5.95, 24.22], [4.79, 5.99, 35.79], [2.4, 5.99, 34.35], [4.8, 5.99, 32.58], [2.4, 5.99, 30.9], [4.8, 5.99, 29.19], [2.41, 6.01, 27.54], [4.77, 6.0, 25.77], [2.29, 5.95, 24.22], [0.0, 1.2, 35.79], [4.8, 8.38, 34.35], [0.01, 1.2, 32.58], [4.8, 8.39, 30.9], [0.01, 1.2, 29.19], [4.79, 8.37, 27.54], [0.01, 1.18, 25.96], [4.91, 8.42, 24.22], [2.4, 3.6, 35.79], [0.01, 3.59, 34.35], [2.4, 3.6, 32.58], [0.01, 3.6, 30.9], [2.4, 3.6, 29.19], [0.01, 3.6, 27.58], [2.37, 3.6, 25.91], [0.01, 3.6, 24.29], [0.0, 10.78, 35.79], [-2.39, 10.78, 34.35], [0.01, 10.78, 32.58], [-2.39, 10.78, 30.9], [0.01, 10.78, 29.19], [-2.38, 10.78, 27.5], [-0.02, 10.78, 25.73], [-2.64, 10.78, 24.17], [-4.79, 5.99, 35.79], [0.01, 13.17, 34.35], [-4.78, 5.99, 32.58], [0.01, 13.18, 30.9], [-4.78, 5.99, 29.19], [0.01, 13.15, 27.52], [-4.74, 6.0, 25.77], [0.01, 13.14, 24.2], [-2.39, 8.38, 35.79], [-4.78, 8.38, 34.35], [-2.39, 8.38, 32.58], [-4.78, 8.39, 30.9], [-2.39, 8.39, 29.19], [-4.77, 8.37, 27.54], [-2.41, 8.38, 25.77], [-4.89, 8.42, 24.22]], "largest_force_eV_per_A": 0.045}, "run_times": ["structure search with the learned potential PET-MAD and D3 (168 atoms): 136 s on 16 vCPUs (AMD EPYC).", "r²SCAN+rVV10 relaxation of a slab in our DFT code, 5 runs (72 to 168 atoms): 427 to 4,902 s each on 16 vCPUs (AMD EPYC, Intel Xeon).", "r²SCAN+rVV10 single point of a slab in our DFT code, 2 runs (168 atoms): 731 to 757 s each on 60 vCPUs (AMD EPYC).", "r²SCAN+rVV10 relaxation of a slab in our DFT code (96 atoms): 70 s on 16 vCPUs (Intel Xeon).", "r²SCAN+rVV10 single point of a slab in our DFT code (96 atoms): 37 s on 16 vCPUs (AMD EPYC).", "r²SCAN+rVV10 single point of a slab in our DFT code, 2 runs (72 atoms): 551 to 585 s each on 16 vCPUs (Intel Xeon)."]}